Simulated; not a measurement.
{"formula": "AgSn2Bi", "space_group": "P4/mmm", "property": "optical response and colour of a metal", "method": {"name": "r²SCAN+rVV10", "program": "dft", "known_error": "In our tests on 21 metals, its reflectance near 633 nm missed the measured one by 4 percentage points in the median, but by 19 to 28 in copper, TiN and AuAl₂, and in an earlier test by 38 in VN."}, "notes": ["The spectrum is that of independent particles, without local fields or spin–orbit coupling. The free electrons' damping isn't calculated, but taken as 0.1 eV. The transitions between bands are smeared by 0.1 eV, and their lifetimes, which would smooth peaks and dips, are left out.", "A reflectance is a flat surface's at normal incidence, and the colour is that of its mirror reflection in daylight. They and ε are means over polarisations. The film is free-standing and has that mean ε, and the sunlight is AM1.5G. The sphere is far smaller than the wavelength, and a value for a range is a mean over photon energy.", "r²SCAN+rVV10 puts the filled d bands of Ag too high, so any transitions from them begin too low, in a true metal by some tenths of an eV.", "The lowest plasmon is taken as the first energy at which ε₁ rises through zero with an ε₂ under 2, or under 5 if that zero is sharp. The strongest peak of energy loss can lie far higher. Over 8 eV ε₁ often grazes zero, so the plasmon can be many eV wide, and another zero could have counted. Its energy hasn't been tested against measurement."], "structure": {"cell": {"a": 3.242, "c": 9.622}, "sites": [["Ag", "1a", 0, 0, 0], ["Sn", "2h", 0.5, 0.5, 0.2081], ["Bi", "1b", 0, 0, 0.5]], "relaxed_in": "r²SCAN+rVV10", "starting_structure": "a calculated one from the Alexandria database"}, "values": {"unscreened_plasma_energy_of_free_electrons_eV": 8.31, "least_unscreened_plasma_energy_over_polarisations_eV": 6.9, "polarisation_of_plasmon_and_onset": "across c", "lowest_plasmon_eV": 12.69, "interband_onset_eV": null, "reflectance_percent": {"450 nm": 78, "550 nm": 80, "633 nm": 79, "650 nm": 79}, "permittivity_at_633_nm": {"ε1": -27, "ε2": 25}, "interband_ε2": {"0.5 eV": 141, "0.75 eV": 60, "1 eV": 54, "1.25 eV": 43, "1.5 eV": 27, "2 eV": 23, "3 eV": 10, "5 eV": 3.2}, "plasmonic_quality_−ε1/ε2_at_633_nm": 1.1, "colour_CIELAB": {"L*": 92, "a*": -1, "b*": 1, "C*": 2}, "sunlight_absorbed_by_an_opaque_piece_percent": 18, "daylight_through_a_10_nm_film_percent": 14, "width_of_hyperbolic_range_eV": 0.0, "absorption_of_a_small_sphere_in_water_um2_per_um3": {"400 to 700 nm": 8.1, "700 to 1350 nm": 1.8}, "mean_interband_ε2_from_800_to_2500_nm": 57}, "ground_state": {"method": "r²SCAN+rVV10", "program": "dft", "energy_above_hull_meV_per_atom": 177, "magnetic_order": "none"}, "notes_on_the_results": {"notes": ["The free electrons' plasma energy is 8.31 eV (8.9 across c and 6.9 along c). The plasmon is given for light polarised across c, where the crystal conducts best. With the transitions between bands, the lowest plasmon lies at 12.69 eV, where that polarisation's ε₁ rises through zero and ε₂, with the free electrons' part, is 0.53.", "For light polarised across c, the ε₂ of the transitions between bands is already over 1 at 0.3 eV, the lowest energy that is looked at, so no onset is given. A clear window, in which it stays under 1 just above the plasmon, is looked for only where the plasmon lies under 5 eV.", "At 633 nm, depending on the polarisation, it reflects 82% across c and 72% along c, a contrast of 10 points.", "The absorption of a small sphere of it in water has no strong, clear peak between 0.5 and 5 eV, but rises to 90 μm² per μm³ by 5 eV. The sphere's plasmon needs ε₁ near −3.5 and a small ε₂."]}, "run_times": {"this_property": ["r²SCAN+rVV10 single point with independent-particle optics (4 atoms, 588 k-points, 147-point k-mesh for the optics, 62 bands, k·p interpolation between the k-points): 28 s on 4 vCPUs (AMD EPYC)."]}}